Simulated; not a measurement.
{"formula": "SrZn2As2", "space_group": "P-3m1", "property": "point defect", "of": {"defect": "Fe on Zn's site"}, "method": {"name": "HSE06 supercell at one k-point, with the atoms held where r²SCAN left them after a search in PBEsol, and corrected for its size", "program": "VASP 6.6.1, with our DFT code for the band gap and the permittivities, our DFT code for the step to the valence-band top, and pydefect 0.10.1 for the correction", "known_error": "Twelve levels of V to Ni in five semiconductors, none an oxide or halide, lay 0.2 eV too near the valence band on average and up to 0.75. Any check of this hybrid's levels against measurement, here or in the notes, used r²SCAN's step from the supercell's highest filled level to the valence-band top. None was repeated with the hybrid's own step, which is used here. That step is calculated in our DFT code, and is taken to be the same in VASP."}, "notes": ["Charges from +2 to −4 were calculated, in a supercell of 50 atoms whose images lie 10.3 Å apart. There, at one mean-value k-point, away from Γ, VASP relaxed 36 defect structures with PBEsol, and then, with r²SCAN, the best at each charge that the defect held. A relaxation stops, often at its first step in the second functional, once it is predicted to gain under 4 meV more in the first or 8 meV in the second, and that gain is counted. One that runs out of steps may have up to 50 meV left. The size correction (after Kumagai and Oba) uses a static permittivity of 17 to 20 by axis.", "Where Fe has a partly filled d or f shell, its levels are less sure, since its structures and spins come from semilocal functionals, and a hybrid too can misplace such a shell.", "An electron that might trap itself beside it wasn't sought. Only the nearest neighbours are listed, so longer bonds may be left out."], "caution": "Some of these results are doubtful; see the notes after them.", "values": {"host_band_gap_eV": 1.14, "stable_charges": [0, -1], "transition_levels": [{"charges": "0/-1", "above_valence_band_eV": 1.04, "below_conduction_band_eV": 0.11}]}, "structure": {"cell": {"a": 4.214, "c": 7.271}, "sites": [["Sr", "1a", 0, 0, 0], ["Zn", "2d", "1/3", "2/3", 0.3713], ["As", "2d", "1/3", "2/3", 0.7278]], "relaxed_in": "r²SCAN", "starting_structure": "a calculated one from the Materials Project"}, "ground_state": {"method": "r²SCAN", "program": "our DFT code", "energy_above_hull_meV_per_atom": 0, "magnetic_order": "none"}, "notes_on_the_results": {"notes": ["VASP then ran HSE06 on four of the defect's structures and on the perfect cell, with the atoms held. Those are the states that were stable in r²SCAN or might become so, with any other spin that lay lowest in PBEsol but that neither of the two could hold, and the hybrid hasn't tested any other charge. The valence-band top is the perfect cell's highest level, moved by HSE06's own step from its k-point to the true top, and the gap of 1.1 eV is HSE06's by our DFT code. The step from the perfect cell's highest filled level to the valence-band top is 0.48 eV, by two HSE06 runs in our DFT code on r²SCAN's structures: the perfect supercell at its one k-point, and the crystal's own cell on a k-mesh. Having only one k-point shifts that level, usually downwards through the exact exchange, and counting the step from it cancels that error.", "As the Fermi level rises through the gap, the defect's charge goes from 0 to −1. (0/−1) lies 1.04 eV above the valence-band top and 0.11 eV below the conduction-band bottom. No positive state was found to be stable in the gap (though the crossing (+1/0) lies only 0.21 eV inside the valence band).", "Counting from the valence-band top, the study from r²SCAN's energies, in the same gap, has (+1/0) at 0.17 eV; (0/−1) at 0.85 eV.", "At a charge of 0, with four unpaired electrons and 95% of the atoms' spin on one Fe, it has 4 As at 2.51 to 2.55 Å and 3 Zn at 3.01 Å, where Zn had 4 As at 2.54 to 2.59 Å and 3 Zn at 3.07 Å. At a charge of −1, with three unpaired electrons and 98% of the atoms' spin on one Fe, it has 4 As at 2.55 to 2.59 Å and 3 Zn at 2.89 to 2.96 Å, where Zn had 4 As at 2.54 to 2.59 Å and 3 Zn at 3.07 Å.", "In HSE06 some of the charge is in a band at a charge of −4, so that state is left out.", "The level (0/−1) lies so near the conduction-band bottom that the charge −1 may not be stable.", "The remaining notes are on the crystal's structure and ground state.", "Learned potentials relaxed some other structures of this formula and put them higher, and DFT didn't calculate them, so one may still be lower.", "At its size, the gap in r²SCAN is typically 20 to 40% too narrow, by our tests, and can be under half the real one."]}, "run_times": {"this_property": ["Our DFT code, r²SCAN single point (5 atoms, 144 k-points): 5 s on 4 vCPUs (Intel Xeon 6975P-C).", "Our DFT code, HSE06 single point with band energies (5 atoms, 196 k-points, bands at 2 k-points): 94 s on 16 vCPUs (AMD EPYC 7R43).", "Our DFT code, r²SCAN single point with band energies (5 atoms, 196 k-points, bands at 4 k-points): 3 s on 4 vCPUs (Intel Xeon 6975P-C).", "Our DFT code, r²SCAN DFPT Γ-point phonons, permittivity and Born charges with their ground state (5 atoms, 375 k-points, further k-points of its own for the field's response): 43 s on 16 vCPUs (AMD EPYC).", "pydefect, finite-size charge corrections, 41 runs: 2 to 5 s each on 4 vCPUs, summing to 1.9 min.", "Our DFT code, HSE06 single point of the perfect supercell for the step to the valence-band top (50 atoms, 1 k-point): 20 s on 16 vCPUs (Intel Xeon).", "Our DFT code, HSE06 single point with band edges for the step to the valence-band top (5 atoms, 196 k-points): 10 s on 16 vCPUs (Intel Xeon).", "Its runs, timed or not, include those on the perfect crystal, and the semilocal search for the defect's structures."]}}